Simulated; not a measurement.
{"formula": "La4NiO8", "space_group": "Cmmm", "property": "relaxed structure and formation energy", "method": {"name": "r²SCAN+U (U = 2.4 eV on Ni)", "program": "dft", "known_error": "On oxides and halides with a U in our tests, it missed measured formation enthalpies by 0.03 eV per atom and volumes by 1% on average. Its competing phases and elements may have used any of our builds. Put on one zero, their energies agreed within 0.13 meV per atom in nine of ten, but about one magnetic run in fifty ended in another state."}, "notes": ["The hull is built from a list of measured and predicted phases of these elements, in the same method. Most of those were relaxed by a learned potential and then loosely by DFT, which in a few left the potential's cell as it was.", "The energies of the metals with a U, and of O₂, F₂ and Cl₂, each have a shift that is fitted to measured formation enthalpies.", "A label such as La1 counts that element's sites, in the structure's order.", "The formation energy is relative to double hcp La, Ni's fitted energy and O₂'s fitted energy.", "Our list of phases has no other structure of this formula, so none was compared.", "The relaxed crystal is itself among the listed phases, one from the Materials Project.", "In a compound of low-spin Fe, Co or Ni without moments, the gap in r²SCAN+U can be too wide as well as too narrow."], "caution": "Some of these results are doubtful; see the notes after them.", "structure": {"cell": {"a": 5.307, "b": 12.716, "c": 5.315}, "sites": [["La", "4i", 0, 0.3674, 0], ["La", "4j", 0, 0.1336, 0.5], ["Ni", "2a", 0, 0, 0], ["O", "4i", 0, 0.157, 0], ["O", "4j", 0, 0.3123, 0.5], ["O", "8o", 0.2484, 0, 0.2373]], "relaxed_in": "r²SCAN+U (U = 2.4 eV on Ni)", "before_relaxation": {"source": "a calculated one from the Alexandria database", "space_group": "Cmmm", "cell": {"a": 5.33, "b": 12.737, "c": 5.336}, "sites": [["La", "4i", 0, 0.3674, 0], ["La", "4j", 0, 0.1339, 0.5], ["Ni", "2a", 0, 0, 0], ["O", "4i", 0, 0.1586, 0], ["O", "4j", 0, 0.3119, 0.5], ["O", "8o", 0.2492, 0, 0.2378]]}}, "values": {"formation_energy_eV_per_atom": -3.07, "energy_above_hull_meV_per_atom": 81, "band_gap_eV": 1.11, "gap_is_direct": true, "least_direct_gap_eV": 1.11, "density_g_per_cm3": 6.87, "volume_Å3_per_atom": 13.79, "magnetic_order": "none", "dimensions_of_bonding": 3, "is_polar": false, "nearest_neighbours_Å": {"Ni–O": 1.82, "La–O": 2.27}, "neighbours": {"La1": "9 O at 2.49 to 2.75 Å", "La2": "9 O (1 at 2.27 and 8 at 2.56 to 2.74 Å)", "Ni": "6 O (4 at 1.82 and 2 at 2.00 Å) [NiO₆ octahedron]", "O1": "1 Ni at 2.00 Å and 5 La (4 at 2.67 and 1 at 2.68 Å)", "O2": "5 La (1 at 2.27, 2 at 2.74 and 2 at 2.75 Å)", "O3": "1 Ni at 1.82 Å and 4 La (2 at 2.49 and 2 at 2.56 Å)"}, "shortest_distances_of_other_pairs_Å": {"La–Ni": 3.14, "La–La": 3.37}, "lowest_mixture_of_other_formulas": [{"formula": "La2O3", "space_group": "P-3m1", "share_of_atoms": 0.385, "formation_energy_eV_per_atom": -3.771, "structure_is_from": "the Materials Project"}, {"formula": "LaNiO3", "space_group": "R-3c", "share_of_atoms": 0.385, "formation_energy_eV_per_atom": -2.478, "structure_is_from": "the Materials Project"}, {"formula": "La2O2(O2)", "space_group": "C2/m", "share_of_atoms": 0.231, "formation_energy_eV_per_atom": -3.24, "structure_is_by_analogy": true}], "energy_above_that_mixture_meV_per_atom": 81}, "notes_on_the_results": {"notes": ["A learned potential took the relaxation's first steps, and DFT finished it. Its relaxation looked for no distortion of lower symmetry, except any that an order of spins or orbitals brings. A separate calculation of its harmonic phonons, in the same method, gave an imaginary mode. That may mean that the crystal would distort at 0 K. These values are for the structure as given.", "Through its 9 O, La1 shares faces with 5 La and 2 Ni, edges with 4 La, and corners with 8 La and 1 Ni. Through its 9 O, La2 shares faces with 5 La and 2 Ni, edges with 4 La, and corners with 8 La. Through its 6 O, Ni shares faces with 8 La, and corners with 2 La.", "No moments survive from a start with parallel spins.", "Occupations of the d shells' natural orbitals, out of 1 for each spin, with U = 2.4 eV on Ni: Ni, 0.99 × 3, 0.57, 0.53 in both spins.", "The band gap is direct, at the zone-boundary point k = (0, 0, 0.5). The valence bands are as high at a point near k = (0, 1, 0.33), to within 0.01 eV. Here k is in the reciprocal axes of the conventional cell."]}, "run_times": {"relaxation_and_ground_state": ["The learned potential PET-OMat, first guess at the structure, which DFT may not use (13 atoms): 14 s on 4 vCPUs (AMD EPYC).", "r²SCAN+U single point, 8 runs (13 atoms): from 12 s (200 k-points) to 32 s (75 k-points, spin-polarised) on 4 vCPUs (AMD EPYC), summing to 2.6 min.", "r²SCAN+U search for the lowest filling of the orbitals, 2 runs (13 atoms, 3×3×3 k-mesh, spin-polarised, light settings): 37 to 89 s each on 4 vCPUs (AMD EPYC).", "r²SCAN+U relaxation, 2 runs (13 atoms, 200 k-points, spin-polarised, 8 steps): 16 to 19 s each on 16 vCPUs (AMD EPYC).", "r²SCAN+U single point with band energies (13 atoms, 200 k-points, bands at 64 k-points): 7 s on 16 vCPUs (AMD EPYC).", "r²SCAN+U single point with band energies (13 atoms, 200 k-points, bands at 11 k-points): 14 s on 4 vCPUs (AMD EPYC).", "Together these used 32 vCPU-minutes."]}}